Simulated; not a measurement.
{"molecule": "Pt(MeCp)", "what": "How (methylcyclopentadienyl)platinum ionises, takes up an electron and breaks into ions, in the gas", "formula": "C6H7Pt", "ligands": {"MeCp": "methylcyclopentadienyl"}, "about": "Each species is calculated as one molecule in vacuum, in its lowest form found. Molecules are chosen to fill series, and some have never been made.", "series": ["The ions of M(MeCp), in the gas", "The ions of PtX, in the gas", "The ions of Pt(MeCp)Meₙ, in the gas", "Ions by the loss of MeCp from M(MeCp), in the gas", "Ions by the loss of X from PtX, in the gas", "Ions by the loss of MeCp from Pt(MeCp)Meₙ, in the gas"], "method": {"program": "PySCF 2.15.1, with density fitting. Our own code converges most of its orbitals, by direct minimisation, moves the atoms, and does some of its sums in a faster order.", "structures": "Relaxed in ωB97X-D3(BJ) and def2-TZVP (def2-SVP on C and H past 12 atoms), with core potentials beyond Kr, and with diffuse s and p functions for an anion. Differences of its forces gave the harmonic vibrations. Hirshfeld's charges and spins rest on spherical, spin-restricted Hartree–Fock atoms in their ground configurations, with fractional fillings.", "search": "A neutral's shapes, conformers and spins were searched with the learned potential OrbMol-v2, and then with DFT. Each ion was relaxed in its likely spins, first in def2-SVP, from the neutral's structure, from forms that the potential proposed and, with up to 8 atoms, from stretched and bent ones. It's the lowest form that any start reached, even if its bonds changed. Other isomers weren't searched for, and may lie lower.", "energies": "Differences of single points on those structures, with all electrons and scalar relativity (X2C), in x2c-TZVPPall with diffuse s, p and d functions (on H, x2c-TZVPall with a diffuse s). Each electronic state is the lowest found in ωB97X-D3(BJ), and the other methods start from it. Open shells are unrestricted, and so is a singlet where that was found to lower it. The main method is ωB97M-V, whose VV10 term is added after convergence, and B2GP-PLYP is a double hybrid. Each species has the spin that is lowest in ωB97M-V, unless all three other functionals put another lower. PBE0, and r²SCAN more so, tend to spread a hole or an extra electron too widely, which makes such ions too stable. An anion counts only if it holds its electron, in ωB97M-V and at its own structure, since the energy of one that doesn't depends on the basis.", "CCSD(T)": "On BHandHLYP's determinant of the same state, in x2c-QZVPPall with diffuse s to f functions (on H, x2c-TZVPPall with diffuse s and p). The empty orbitals are cut to the natural ones with fillings over about 10⁻⁴, and MP2 adds the rest. The valence is correlated, with the outer core of groups 1 to 12 and the filled d shell of groups 13 and 14. It isn't extrapolated to a complete basis.", "shared_terms": "Every method's value includes the same spin–orbit shift, from two-component X2C with Boettger's screening, in a split-valence basis, with 30% exact and 70% non-collinear Slater exchange, whose spin part is scaled where a transition metal's spin would otherwise change. In tests that scaling itself lowered a state by up to 0.14 eV (2% of an ionisation energy), and which states had it isn't recorded. The shift can also miss much of a degenerate level's lowering, which matters most in small radicals of heavy metals. Adiabatic values and thresholds are for 0 K, with the same unscaled zero-point energies. Vertical ones have none. An affinity is positive where the anion lies below the neutral.", "neutrals_whose_search_was_refined_in_PBE0-D3(BJ)_in_dft": ["Pt(MeCp)", "MeCp"]}, "checks_against_measurements": ["On 24 measured vertical ionisation energies of transition metals' compounds (d⁰ and d¹⁰ halides and oxides, metallocenes and two carbonyls), ωB97M-V is off by a mean of 0.22 eV (2.3%), which passes the limit of 5% that was set beforehand, as do its trends. It had no case like this one, so this counts as unchecked.", "On 23 measured adiabatic ionisation energies of transition metals' compounds (small oxides, carbonyls, Cp compounds and three monofluorides), ωB97M-V is off by a mean of 0.22 eV (2.9%), which passes the limit of 5% that was set beforehand, as do its trends. Its mean signed error is -1.8%, and its largest is 0.68 eV. Its differences between related molecules are 16% off, and 37 of the 38 that are clearly not zero have the right sign. The other methods' mean errors are PBE0-D3(BJ) 2.4% on 23, r²SCAN-D4 2.7% on 23, B2GP-PLYP-D3(BJ) 7.1% on 23, CCSD(T) 1.7% on 14.", "On 36 measured adiabatic electron affinities of transition metals' compounds (mostly oxides and carbonyls, with only two halides), ωB97M-V is off by a mean of 0.20 eV (9.8%), which passes the limit of 12% that was set beforehand, as do its trends. It had no case like this one, so this counts as unchecked.", "On 14 measured vertical detachment energies (two thirds of them of metal halides' closed-shell anions), ωB97M-V is off by a mean of 0.13 eV (2.7%), but that is too few to judge. It gave no value for 1 more. Its mean signed error is -2.0%, and its largest is 0.22 eV. Its differences between related molecules are 17% off, and 5 of the 5 that are clearly not zero have the right sign. The other methods' mean errors are PBE0-D3(BJ) 11.1% on 14, r²SCAN-D4 15.0% on 14, B2GP-PLYP-D3(BJ) 5.4% on 14, CCSD(T) 1.2% on 14.", "On 16 measured thresholds of dissociative ionisation (of halomethanes, three hydrides and three carbonyls), ωB97M-V is off by a mean of 0.25 eV (2.1%), which passes the limit of 3% that was set beforehand, as do its trends. It had no case like this one, so this counts as unchecked.", "Vertical affinities and the other thresholds have no check of their own."], "check_of_the_search": "120 of these molecules, of up to 25 atoms, were drawn at random and calculated again from other starts, with twice the search. Of 63 main-group ones, 59 kept their ionisation energies and adiabatic affinity within 0.05 eV (about 0.5% of an ionisation energy), and in 1 a value changed by over 0.2 eV or only one search found the ion. Of 57 with a transition metal, 54 kept their ionisation energies and adiabatic affinity within 0.05 eV (about 0.5% of an ionisation energy), and in none a value changed by over 0.2 eV or only one search found the ion.", "check_in_a_second_code": "Psi4 1.11 repeated ωB97M-V's single points for 56 small molecules drawn at random, from its own first guess and with no search for the electronic state. Of 99 adiabatic ionisation energies and affinities, 88 agree within 0.02 eV (about 0.2% of an ionisation energy, or 1% of an affinity), and 9 differ by over 0.1 eV. In 8 of those Psi4's total energies are the higher, as they would be if it stopped in a higher state. The median difference is 0.3 meV. ", "doubts": ["Some of these results are doubtful; see the notes after them."], "ionisation": {"vertical_ionisation_energy": {"eV": {"ωB97M-V": 7.03, "PBE0-D3(BJ)": 7.12, "r²SCAN-D4": 7.17, "B2GP-PLYP-D3(BJ)": 6.98, "CCSD(T)": 7.1}, "agreement": "They agree on its sign, and span 0.19 eV (3% of ωB97M-V's).", "of_which_eV": {"spin–orbit": -0.08}}, "adiabatic_ionisation_energy": {"eV": {"ωB97M-V": 6.69, "PBE0-D3(BJ)": 6.86, "r²SCAN-D4": 6.98, "B2GP-PLYP-D3(BJ)": 6.67, "CCSD(T)": 6.72}, "agreement": "They agree on its sign, and span 0.31 eV (5% of ωB97M-V's).", "of_which_eV": {"zero-point": 0.05, "spin–orbit": -0.05}}, "the_ion's_relaxation_from_the_neutral's_structure_in_ωB97M-V_eV": -0.42, "the_orbital_that_is_emptied_in_ωB97M-V": {"percent_on": {"C 2p": 69, "Pt 5d": 26}, "rms_radius_Å": 2.0, "without_that_electron_it_is_a": "singlet"}}, "attachment": {"vertical_electron_affinity": {"eV": {"ωB97M-V": 1.19, "PBE0-D3(BJ)": 1.18, "r²SCAN-D4": 1.18, "B2GP-PLYP-D3(BJ)": 1.42, "CCSD(T)": 1.36}, "agreement": "They agree on its sign, and span 0.24 eV (20% of ωB97M-V's).", "of_which_eV": {"spin–orbit": 0.0}}, "adiabatic_electron_affinity": {"the_ion_is": "rearranged", "eV": {"ωB97M-V": 1.44, "PBE0-D3(BJ)": 1.36, "r²SCAN-D4": 1.33, "B2GP-PLYP-D3(BJ)": 1.61, "CCSD(T)": 1.65}, "agreement": "They agree on its sign, and span 0.32 eV (22% of ωB97M-V's).", "of_which_eV": {"zero-point": 0.02, "spin–orbit": -0.06}}, "anion's_vertical_detachment_energy": {"the_ion_is": "rearranged", "eV": {"ωB97M-V": 1.6, "PBE0-D3(BJ)": 1.7, "r²SCAN-D4": 1.69, "B2GP-PLYP-D3(BJ)": 1.97, "CCSD(T)": 1.98}, "agreement": "They agree on its sign, and span 0.38 eV (24% of ωB97M-V's).", "of_which_eV": {"spin–orbit": -0.32}}, "the_ion's_relaxation_from_the_neutral's_structure_in_ωB97M-V_eV": -0.29, "the_extra_electron's_orbital_in_the_relaxed_anion_in_ωB97M-V": {"percent_on": {"Pt 6s": 48, "Pt 5d": 39, "C 2p": 12}, "rms_radius_Å": 1.8, "without_that_electron_it_is_a": "doublet"}, "notes": ["Pt(MeCp)⁻ has 1 stretched or broken Pt–C bond (3.73 Å).", "A spectrum is unlikely to show the adiabatic value, since that form is so unlike the neutral, and a barrier may lie between them.", "In the search's def2-SVP, the lowest form with the neutral's bonds is a singlet 0.2 eV higher, which may not be a minimum."]}, "breaking": {"a_threshold_is": "The least energy that an electron has to bring, for two parts at rest in their lowest forms. An ion can appear later than that, since no barrier or rate of breaking is calculated, and attachment happens only at the molecule's resonances, which aren't calculated either. A negative threshold means that the step gives out energy. To break a bond into neutrals or an ion pair, an electron usually has to excite the molecule first, which can take several eV more than the energy given. Only the breaks that are listed were calculated, and another, such as one within a ligand or the loss of H2 or HX, may need less.", "breaks": [{"parts": [{"species": "Pt", "name": "platinum atom", "spins": {"Pt": "triplet", "Pt⁺": "doublet", "Pt⁻": "doublet"}, "in_ωB97M-V_eV": {"adiabatic ionisation energy": 8.66, "adiabatic electron affinity": 1.74}}, {"species": "MeCp", "name": "methylcyclopentadienyl radical", "spins": {"MeCp": "doublet", "MeCp⁺": "triplet", "MeCp⁻": "singlet"}, "in_ωB97M-V_eV": {"adiabatic ionisation energy": 8.0, "adiabatic electron affinity": 1.6}}], "thresholds": [{"bond dissociation energy at 0 K": "Pt(MeCp) → Pt + MeCp", "eV": {"ωB97M-V": 2.34, "PBE0-D3(BJ)": 2.62, "r²SCAN-D4": 2.91, "B2GP-PLYP-D3(BJ)": 2.79, "CCSD(T)": 2.7}, "agreement": "They agree on its sign, and span 0.57 eV (24% of ωB97M-V's).", "of_which_eV": {"zero-point": -0.07, "spin–orbit": -0.19}}, {"dissociative ionisation": "e⁻ + Pt(MeCp) → Pt⁺ + MeCp + 2 e⁻", "eV": {"ωB97M-V": 11.0, "PBE0-D3(BJ)": 11.61, "r²SCAN-D4": 12.09, "B2GP-PLYP-D3(BJ)": 11.71, "CCSD(T)": 11.56}, "agreement": "They agree on its sign, and span 1.09 eV (10% of ωB97M-V's).", "of_which_eV": {"zero-point": -0.07, "spin–orbit": -0.29}, "dissociation_energy_of_Pt(MeCp)⁺_into_these_in_ωB97M-V_eV": 4.31}, {"dissociative ionisation": "e⁻ + Pt(MeCp) → Pt + MeCp⁺ + 2 e⁻", "eV": {"ωB97M-V": 10.34, "PBE0-D3(BJ)": 10.53, "r²SCAN-D4": 10.75, "B2GP-PLYP-D3(BJ)": 10.66, "CCSD(T)": 10.78}, "agreement": "They agree on its sign, and span 0.44 eV (4% of ωB97M-V's).", "of_which_eV": {"zero-point": -0.03, "spin–orbit": -0.19}, "dissociation_energy_of_Pt(MeCp)⁺_into_these_in_ωB97M-V_eV": 3.65}, {"dissociative attachment": "e⁻ + Pt(MeCp) → Pt⁻ + MeCp", "eV": {"ωB97M-V": 0.6, "PBE0-D3(BJ)": 0.73, "r²SCAN-D4": 0.83, "B2GP-PLYP-D3(BJ)": 0.81, "CCSD(T)": 0.58}, "agreement": "They agree on its sign, and span 0.25 eV (42% of ωB97M-V's).", "of_which_eV": {"zero-point": -0.07, "spin–orbit": -0.23}, "dissociation_energy_of_Pt(MeCp)⁻_into_these_in_ωB97M-V_eV": 2.04}, {"dissociative attachment": "e⁻ + Pt(MeCp) → Pt + MeCp⁻", "eV": {"ωB97M-V": 0.73, "PBE0-D3(BJ)": 1.08, "r²SCAN-D4": 1.41, "B2GP-PLYP-D3(BJ)": 1.13, "CCSD(T)": 1.05}, "agreement": "They agree on its sign, and span 0.68 eV (93% of ωB97M-V's).", "of_which_eV": {"zero-point": -0.08, "spin–orbit": -0.19}, "dissociation_energy_of_Pt(MeCp)⁻_into_these_in_ωB97M-V_eV": 2.17}, {"ion pair": "e⁻ + Pt(MeCp) → Pt⁻ + MeCp⁺ + e⁻", "eV": {"ωB97M-V": 8.6, "PBE0-D3(BJ)": 8.63, "r²SCAN-D4": 8.67, "B2GP-PLYP-D3(BJ)": 8.69, "CCSD(T)": 8.66}, "agreement": "They agree on its sign, and span 0.09 eV (1% of ωB97M-V's).", "of_which_eV": {"zero-point": -0.03, "spin–orbit": -0.23}}]}], "notes": ["In ωB97M-V the lowest dissociative ionisation here is e⁻ + Pt(MeCp) → Pt + MeCp⁺ + 2 e⁻, at 10.34 eV. It's the lowest in the other methods too.", "In ωB97M-V the lowest dissociative attachment here is e⁻ + Pt(MeCp) → Pt⁻ + MeCp, at 0.60 eV. It's the lowest in the other methods too."]}, "structures": [{"species": "Pt(MeCp)", "spin": "doublet", "⟨S²⟩_in_ωB97M-V": 0.78, "in_ωB97X-D3(BJ)": {"parts": [{"part": "Pt", "count": 1, "Hirshfeld_charge_e": 0.06, "Hirshfeld_spin": 0.37}, {"part": "MeCp", "count": 1, "distances_Å": {"Pt–C": [2.073, 2.073, 2.889, 2.898, 3.281]}, "Hirshfeld_charge_e": -0.06, "Hirshfeld_spin": 0.63}], "zero_point_energy_eV": 2.998, "atoms_Å": "Pt 0.000 0.000 0.000; C -1.853 -1.465 2.277; C -0.541 -1.932 2.091; C -0.086 -3.355 2.054; C 0.336 -0.774 1.894; C -0.509 0.413 1.967; C -1.868 -0.068 2.203; H -2.730 -2.104 2.399; H 0.290 -3.618 1.051; H 0.743 -3.523 2.761; H -0.904 -4.045 2.306; H 1.400 -0.801 2.148; H -0.171 1.405 2.278; H -2.749 0.572 2.277"}}, {"species": "Pt(MeCp)⁺", "spin": "singlet", "spins_relaxed": ["singlet", "triplet"], "electronic_energies_of_other_low_spins_over_this_one_eV": {"triplet": {"ωB97M-V": 0.15, "PBE0-D3(BJ)": 0.19, "r²SCAN-D4": 0.26, "B2GP-PLYP-D3(BJ)": 0.39}}, "starts_relaxed": {"by the learned potential": 32, "by DFT": 4}, "in_ωB97X-D3(BJ)": {"parts": [{"part": "Pt", "count": 1, "Hirshfeld_charge_e": 0.5}, {"part": "MeCp", "count": 1, "distances_Å": {"Pt–C": [2.053, 2.113, 2.154, 2.758, 2.772]}, "Hirshfeld_charge_e": 0.5}], "zero_point_energy_eV": 3.043, "atoms_Å": "Pt 0.000 0.000 0.000; C -0.513 2.585 0.859; C -0.485 2.027 -0.544; C 0.272 2.660 -1.662; C -1.593 1.103 -0.679; C -1.862 0.727 0.686; C -1.337 1.812 1.592; H 0.092 3.430 1.191; H 1.321 2.836 -1.382; H -0.181 3.647 -1.864; H 0.226 2.063 -2.583; H -2.079 0.759 -1.594; H -2.609 -0.010 0.990; H -1.558 1.886 2.658"}}, {"species": "Pt(MeCp)⁻", "spin": "singlet", "spins_relaxed": ["singlet", "triplet"], "starts_relaxed": {"by the learned potential": 28, "by DFT": 6}, "in_ωB97X-D3(BJ)": {"parts": [{"part": "Pt", "count": 1, "Hirshfeld_charge_e": -0.41}, {"part": "MeCp", "count": 1, "distances_Å": {"Pt–C": [2.003, 2.842, 2.888, 3.728, 3.748]}, "Hirshfeld_charge_e": -0.6}], "zero_point_energy_eV": 2.979, "atoms_Å": "Pt 0.000 0.000 0.000; C -2.648 -0.923 2.486; C -1.384 -1.328 2.159; C -0.882 -2.743 2.073; C -0.539 -0.124 1.926; C -1.447 1.015 2.225; C -2.691 0.537 2.524; H -3.500 -1.586 2.674; H -0.561 -2.985 1.049; H -0.005 -2.890 2.729; H -1.662 -3.460 2.381; H 0.437 -0.122 2.455; H -1.145 2.064 2.186; H -3.584 1.136 2.731"}}], "notes_on_the_results": {"doubts": ["ωB97M-V is 0.56 eV from CCSD(T) for e⁻ + Pt(MeCp) → Pt⁺ + MeCp + 2 e⁻ (and over 0.35 eV for the anion's vertical detachment energy and 2 more thresholds), so the main value is unsure.", "CCSD(T) is unsure, since its triples move it by 0.61 eV for e⁻ + Pt(MeCp) → Pt⁺ + MeCp + 2 e⁻.", "The spin–orbit shift, which is only rough for a transition metal's ions, is 0.32 eV for the anion's vertical detachment energy.", "The singlet of Pt lies too close to its triplet to be sure of its spin.", "The methods disagree on the spin of MeCp⁺: the singlet is lower in ωB97M-V, by up to 0.04 eV. The relaxed MeCp⁺ is taken as the triplet in every method."]}, "run_times": ["ωB97X-D3(BJ) relaxations of a neutral species, with its vibrations, and its single points in four functionals and with spin–orbit coupling, and its ions at that structure, its Hartree–Fock orbitals and its dipole in small fields, in PySCF (14 atoms): 942 s on 8 vCPUs (Intel Xeon).", "CCSD(T) in a quadruple-zeta basis, in PySCF, 6 runs (14 atoms): 753 to 6,717 s each on 32 vCPUs (AMD EPYC, Intel Xeon).", "search over the ions' shapes, conformers and spins, with the learned potential OrbMol-v2, 2 runs (13 to 14 atoms): 100 to 146 s each on 4 vCPUs (AMD EPYC).", "ωB97X-D3(BJ) relaxations of a cation, with its vibrations, and its single points in four functionals and with spin–orbit coupling, in PySCF (14 atoms): 895 s on 8 vCPUs (AMD EPYC).", "ωB97X-D3(BJ) relaxations of an anion, with its vibrations, and its single points in four functionals and with spin–orbit coupling, in PySCF (14 atoms): 964 s on 8 vCPUs (AMD EPYC).", "ωB97X-D3(BJ) relaxations of a neutral species, with its vibrations, and its single points in four functionals and with spin–orbit coupling, and its ions at that structure, its Hartree–Fock orbitals and its dipole in small fields, in PySCF, 2 runs (1 to 13 atoms): 204 to 669 s each on 4 vCPUs (AMD EPYC).", "CCSD(T) in a quadruple-zeta basis, in PySCF, 3 runs (1 atoms): 89 to 94 s each on 4 vCPUs (AMD EPYC).", "ωB97X-D3(BJ) relaxations of a cation, with its vibrations, and its single points in four functionals and with spin–orbit coupling, in PySCF, 2 runs (1 to 13 atoms): 109 to 481 s each on 4 vCPUs (AMD EPYC).", "ωB97X-D3(BJ) relaxations of an anion, with its vibrations, and its single points in four functionals and with spin–orbit coupling, in PySCF, 2 runs (1 to 13 atoms): 114 to 534 s each on 4 vCPUs (AMD EPYC).", "CCSD(T) in a quadruple-zeta basis, in PySCF, 6 runs (13 atoms): 183 to 767 s each on 8 vCPUs (AMD EPYC)."]}